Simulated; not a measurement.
{"material": "Fm-3m CoSi₂(111) on Fm-3m Cu(111)", "family": "joints between two conductors", "design": {"substrate": "Cu", "film": "CoSi2", "fit": 1}, "method": "One abrupt interface between two stoichiometric slabs in vacuum, at 0 K, with the film strained to the substrate. Indices are on the axes of each space group's standard setting. Each crystal was relaxed beforehand in r²SCAN+rVV10 in VASP. The learned potential PET-MAD ranked its faces and endings, and with D3 chose the arrangement, and but for magnetic metals and some other magnets set the film's thinning and inner displacements and each slab's far face, which DFT holds as they are. r²SCAN+rVV10 in our DFT code (PAW, 480 eV, dipole correction) relaxed up to 6 Å on each side of the interface, and the same atoms of each slab alone, for up to three pairs of endings. The values are those of the pair with the highest work of separation less the cost of its two cuts, which is the potential's less what the bare slabs gain in DFT.", "check_against_measurements": {"summary": "The works were compared with published values for 30 pairs. The 6 pairs of solid elements, whose values rest on estimated surface energies, were 0.27 J/m² off (root mean square), but the 24 of a metal on a carbide, nitride or boride, mostly measured as liquid drops and then raised by 28% (the median by which the solid metals' calculated surface energies exceed their liquids' measured surface tensions), were 1.3 J/m² too high on average, and their differences hardly beat predicting none (1.15 against 1.26 J/m²). The work functions of 41 faces, nearly all of elements, were 0.31 eV off, and 0.11 eV too low on average. Works between other compounds, and the distance, are unchecked. About a fifth of the library was added after this comparison: most of its magnets, ordered alloys and semimetals, every crystal of over 24 atoms, and those with Pr, Nd or a noble gas.", "properties": {"work of separation": {"bar": "missed, with an error in a change of 1.18 J/m², against a bar of 0.45 and 1.44 for predicting no change", "least_change_taken_as_resolved": "1.45 J/m²"}, "contact potential": {"bar": "missed, with an error in a change of 0.41 eV, against a bar of 0.30 and 0.82 for predicting no change", "least_change_taken_as_resolved": "0.45 eV"}}}, "warnings": ["Nothing tests how far the two crystals would react in time, or whether this interface could be grown. Other faces, endings or oxygen contents can give very different values."], "substrate": {"formula": "Cu", "space_group": "Fm-3m", "lattice_lengths_A": [3.569, 3.569, 3.569], "face": "(111)", "cells_in_the_ending": 1, "outer_planes_before_relaxing": "Cu, Cu at 2.1 Å", "bare_work_function_eV": 4.9}, "film": {"formula": "CoSi2", "space_group": "Fm-3m", "lattice_lengths_A": [5.308, 5.308, 5.308], "face": "(111)", "cells_in_the_ending": 1, "outer_planes_before_relaxing": "Si, Co at 0.8 Å, Si at 1.5 Å", "on_the_relaxed_bare_face": "each element's outermost atom lies at a depth of 0.0 Å for Si and 0.6 Å for Co", "note": "The lattice lengths are the unstrained crystal's, and the bare levels the strained film's.", "bare_work_function_eV": 5.2}, "fit": "4 cells of CoSi₂(111) on 9 of Cu(111), with [01-1] along [10-1], in 49.7 Å² and 102 atoms; the film is strained by +0.9% and +0.9% in the plane and −0.5% along its normal", "values": {"work_of_separation_J_per_m2": 3.15, "shortest_distance_across_A": 2.2, "contact_potential_eV": 0.3}, "standard_errors": {}, "definitions": {"work_of_separation_J_per_m2": "The energy to part the interface into two relaxed slabs, with the film still strained.", "shortest_distance_across_A": "The shortest distance between an atom of the substrate and one of the film.", "contact_potential_eV": "The film's work function less the substrate's, on the bare faces that join."}, "search": ["the learned potential PET-MAD, with D3's dispersion, relaxed 32 placings, and has a work of separation of 3.31 J/m² for this one", "CoSi₂ ends, before relaxing and in one cell of its face, in Si, Co at 0.8 Å, Si at 1.5 Å"], "other_endings": [], "bonding": "shortest distance across 2.20 Å (Si–Cu, the film's atom first); contacts within 1.17 times their covalent radii and 0.7 Å of both atoms' shortest: Si–Cu 28.2 per nm² at 2.20–2.81 Å, Co–Cu 20.1 per nm² at 2.52–2.93 Å", "structure": {"cell_A": [[7.572, 0.0, 0.0], [-3.786, 6.557, 0.0], [0.0, 0.0, 35.84]], "symbols": "Cu Cu Cu Cu Cu Cu Cu Cu Cu Cu Cu Cu Cu Cu Cu Cu Cu Cu Cu Cu Cu Cu Cu Cu Cu Cu Cu Cu Cu Cu Cu Cu Cu Cu Cu Cu Cu Cu Cu Cu Cu Cu Cu Cu Cu Cu Cu Cu Cu Cu Cu Cu Cu Cu Si Co Si Si Co Si Si Co Si Si Co Si Si Co Si Si Co Si Si Co Si Si Co Si Si Co Si Si Co Si Si Co Si Si Co Si Si Co Si Si Co Si Si Co Si Si Co Si", "substrate_atoms": 54, "positions_from_the_learned_potential_A": [[1.26, 0.72, 6.71], [-0.0, 1.45, 8.74], [0.0, 0.0, 10.77], [1.25, 0.72, 12.8], [-0.0, 1.45, 14.9], [7.56, 0.01, 17.07], [0.0, 2.91, 6.71], [-1.26, 3.64, 8.74], [-1.26, 2.19, 10.77], [0.0, 2.91, 12.82], [-1.24, 3.66, 14.86], [6.27, 2.23, 16.88], [-1.26, 5.1, 6.71], [-2.52, 5.82, 8.74], [-2.52, 4.37, 10.77], [-1.26, 5.11, 12.82], [-2.54, 5.84, 14.9], [5.05, 4.34, 16.88], [3.79, 0.72, 6.71], [2.52, 1.45, 8.74], [2.53, 0.0, 10.77], [3.79, 0.72, 12.8], [2.49, 1.44, 14.79], [2.56, 0.02, 16.88], [2.52, 2.91, 6.71], [1.26, 3.64, 8.74], [1.27, 2.19, 10.77], [2.52, 2.92, 12.79], [1.24, 3.66, 14.86], [1.28, 2.23, 16.89], [1.26, 5.1, 6.71], [-0.0, 5.82, 8.74], [0.0, 4.37, 10.77], [1.27, 5.11, 12.82], [-0.0, 5.8, 14.86], [-0.01, 4.38, 17.57], [6.31, 0.72, 6.71], [5.05, 1.45, 8.74], [5.05, 0.0, 10.77], [6.32, 0.72, 12.8], [5.08, 1.44, 14.79], [5.0, 0.02, 16.88], [5.05, 2.91, 6.71], [3.79, 3.64, 8.74], [3.79, 2.19, 10.77], [5.05, 2.92, 12.79], [3.78, 3.69, 14.78], [3.78, 2.2, 16.65], [3.79, 5.1, 6.71], [2.52, 5.82, 8.74], [2.53, 4.37, 10.77], [3.79, 5.12, 12.8], [2.53, 5.84, 14.9], [2.5, 4.34, 16.88], [1.87, 1.09, 29.13], [7.55, 0.0, 28.52], [-1.91, 5.47, 27.77], [7.55, 0.0, 26.23], [-1.91, 5.46, 25.47], [1.87, 1.1, 24.72], [-1.91, 5.47, 23.18], [1.89, 1.11, 22.43], [7.55, 0.01, 21.78], [1.9, 1.11, 20.19], [7.55, 0.0, 19.57], [-1.99, 5.52, 18.82], [3.77, 4.37, 29.13], [1.88, 3.28, 28.52], [3.77, 2.19, 27.77], [1.87, 3.28, 26.23], [3.77, 2.19, 25.47], [3.77, 4.37, 24.72], [3.77, 2.19, 23.19], [3.76, 4.35, 22.43], [1.87, 3.28, 21.66], [3.77, 4.34, 20.18], [1.86, 3.29, 19.3], [3.76, 2.19, 18.85], [5.66, 1.09, 29.13], [3.77, 0.0, 28.52], [1.87, 5.47, 27.77], [3.77, 0.0, 26.23], [1.87, 5.46, 25.47], [5.66, 1.1, 24.72], [1.87, 5.47, 23.18], [5.64, 1.11, 22.43], [3.77, 0.01, 21.66], [5.63, 1.11, 20.18], [-0.02, 6.55, 19.3], [1.95, 5.51, 18.82], [-0.02, 4.37, 29.13], [5.66, 3.28, 28.52], [-0.02, 2.19, 27.77], [5.66, 3.28, 26.23], [-0.02, 2.19, 25.47], [-0.02, 4.37, 24.72], [-0.02, 2.2, 23.18], [-0.02, 4.37, 22.41], [5.66, 3.28, 21.66], [-0.02, 4.37, 20.17], [5.67, 3.29, 19.29], [-0.02, 2.09, 18.82]], "relaxed_positions_A": [[1.26, 0.72, 6.71], [-0.0, 1.45, 8.74], [0.0, 0.0, 10.77], [1.26, 0.72, 12.81], [0.0, 1.45, 14.91], [7.57, 0.01, 17.06], [0.0, 2.91, 6.71], [-1.26, 3.64, 8.74], [-1.26, 2.19, 10.77], [0.0, 2.91, 12.83], [-1.24, 3.66, 14.89], [6.28, 2.22, 16.92], [-1.26, 5.1, 6.71], [-2.52, 5.82, 8.74], [-2.52, 4.37, 10.77], [-1.26, 5.1, 12.83], [-2.53, 5.84, 14.91], [5.05, 4.34, 16.91], [3.79, 0.72, 6.71], [2.52, 1.45, 8.74], [2.53, 0.0, 10.77], [3.79, 0.72, 12.82], [2.49, 1.45, 14.82], [2.56, 0.02, 16.92], [2.52, 2.91, 6.71], [1.26, 3.64, 8.74], [1.27, 2.19, 10.77], [2.52, 2.92, 12.82], [1.24, 3.66, 14.9], [1.29, 2.22, 16.92], [1.26, 5.1, 6.71], [-0.0, 5.82, 8.74], [0.0, 4.37, 10.77], [1.27, 5.11, 12.83], [-0.0, 5.81, 14.9], [-0.01, 4.38, 17.42], [6.31, 0.72, 6.71], [5.05, 1.45, 8.74], [5.05, 0.0, 10.77], [6.33, 0.72, 12.81], [5.08, 1.44, 14.82], [5.01, 0.02, 16.92], [5.05, 2.91, 6.71], [3.79, 3.64, 8.74], [3.79, 2.19, 10.77], [5.06, 2.92, 12.82], [3.78, 3.68, 14.82], [3.78, 2.19, 16.7], [3.79, 5.1, 6.71], [2.52, 5.82, 8.74], [2.53, 4.37, 10.77], [3.79, 5.12, 12.81], [2.53, 5.84, 14.91], [2.51, 4.34, 16.92], [1.88, 1.09, 29.19], [7.56, -0.0, 28.59], [-1.91, 5.46, 27.83], [7.56, 0.0, 26.29], [-1.91, 5.46, 25.54], [1.88, 1.09, 24.79], [-1.91, 5.47, 23.24], [1.88, 1.1, 22.49], [7.55, 0.0, 21.82], [1.89, 1.1, 20.24], [7.55, 0.0, 19.58], [-1.97, 5.5, 18.87], [3.77, 4.37, 29.19], [1.88, 3.28, 28.59], [3.77, 2.18, 27.83], [1.88, 3.28, 26.29], [3.77, 2.18, 25.54], [3.77, 4.37, 24.79], [3.76, 2.19, 23.24], [3.76, 4.36, 22.49], [1.87, 3.28, 21.73], [3.77, 4.36, 20.24], [1.86, 3.29, 19.38], [3.76, 2.19, 18.9], [5.66, 1.09, 29.19], [3.77, -0.0, 28.59], [1.88, 5.46, 27.83], [3.77, 0.0, 26.29], [1.88, 5.46, 25.54], [5.66, 1.09, 24.79], [1.86, 5.47, 23.23], [5.64, 1.11, 22.49], [3.77, -0.0, 21.73], [5.65, 1.1, 20.24], [-0.02, 6.54, 19.38], [1.93, 5.5, 18.88], [-0.02, 4.37, 29.19], [5.67, 3.28, 28.59], [-0.01, 2.18, 27.83], [5.66, 3.28, 26.29], [-0.02, 2.18, 25.54], [-0.02, 4.37, 24.79], [-0.02, 2.2, 23.23], [-0.02, 4.37, 22.47], [5.66, 3.28, 21.72], [-0.02, 4.37, 20.22], [5.67, 3.29, 19.37], [-0.02, 2.12, 18.87]], "largest_force_eV_per_A": 0.013}, "run_times": ["structure search with the learned potential PET-MAD and D3 (102 atoms): 119 s on 16 vCPUs (AMD EPYC).", "r²SCAN+rVV10 relaxation of a slab in our DFT code, 3 runs (48 to 102 atoms): 79 to 630 s each on 16 vCPUs (AMD EPYC).", "r²SCAN+rVV10 single point of a slab in our DFT code, 3 runs (48 to 102 atoms): 47 to 1,306 s each on 16 vCPUs (AMD EPYC)."]}